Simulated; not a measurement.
{"formula": "BaSbP", "space_group": "P2_1/m", "property": "plasma frequency and Fermi velocity", "method": {"name": "r²SCAN+rVV10", "program": "The DFT code and BoltzTraP2 26.3.1", "known_error": "In our tests on 28 metals, its plasma frequencies missed the measured ones by 13% in the median and were mostly too high, most of all in the magnets Fe and FeSn, at 1.7 and 2.6 times the measured."}, "notes": ["BoltzTraP2 interpolated the bands from 2363 irreducible k-points. The sums over the Fermi surface are at 300 K, without spin–orbit coupling. The plasma frequency is Drude's, unscreened. All electrons are taken to have one mean free path λ, which isn't calculated. Correlations that make electrons heavier are left out."], "values": {"plasma_frequency_eV": 3.43, "rms_fermi_velocity_1e5_m_per_s": 6.97, "resistivity_times_mean_free_path_1e-16_ohm_m2": 34.0, "lowest_plasma_frequency_eV": 0.7, "highest_plasma_frequency_eV": 5.01, "resistivity_times_mean_free_path_along_best_axis_1e-16_ohm_m2": 19.4, "resistivity_times_mean_free_path_along_worst_axis_1e-16_ohm_m2": 368}, "structure": {"cell": {"a": 4.502, "b": 4.171, "c": 9.958, "beta": 101.8}, "sites": [["Ba", "2e", 0.0896, 0.25, 0.196], ["Sb", "2e", 0.7136, 0.25, 0.49], ["P", "2e", 0.4766, 0.25, 0.9457]], "relaxed_in": "r²SCAN+rVV10", "starting_structure": "a calculated one, made by putting other elements into a structure from the Materials Project or the Crystallography Open Database and relaxing it with the learned potential PET-OMat"}, "ground_state": {"method": "r²SCAN+rVV10", "program": "dft", "energy_above_hull_meV_per_atom": 37, "magnetic_order": "none"}, "notes_on_the_results": {"notes": ["The plasma frequency is 5.01 eV along b, 3.12 along a and 0.70 normal to the ab plane, with a root mean square of 3.43. On their own k-mesh, these sums have 0.28 states per eV and atom at the Fermi level.", "The resistivity times λ is 19.4 × 10⁻¹⁶ Ω m² along b, 29.4 along a and 368 normal to the ab plane, with a harmonic mean of 34.0."]}, "run_times": {"this_property": ["r²SCAN+rVV10 single point with band energies, 7 runs (6 atoms, 252 k-points): from 6 s (bands at 127 k-points) to 32 s (bands at 2,363 k-points) on 16 vCPUs (AMD EPYC), summing to 93 s.", "BoltzTraP2, band interpolation and Boltzmann transport, 4 runs (6 atoms, 3 bands): from 3 s (127 irreducible k-points) to 22 s (2,363 irreducible k-points) on 4 vCPUs (AMD EPYC), summing to 32 s.", "Together these used 27 vCPU-minutes."]}}